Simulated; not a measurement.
{"formula": "TiMnNi2Ir2Al2", "space_group": "P-4m2", "property": "Bader charges", "method": {"name": "r²SCAN, with Bader's analysis of the density", "program": "our DFT code", "known_error": "In our tests on over 100 crystals, our DFT code's and VASP's mean charges of an element differed by 0.01 e in the median, and by about 0.3 e at most, in perchlorates, where our DFT code's match a calculation with all the electrons."}, "notes": ["Sites are numbered by element in the order of the structure's list, and are given only where an element's atoms differ by 0.05 e or more.", "A Bader charge is not an oxidation state: in a salt it's usually smaller, and in an alloy it also counts how the atoms share the space.", "Our own script averages the atoms' charges, and gives any maximum of the density on a bond between two like atoms of a non-metal or metalloid to those atoms.", "Electrons between the atoms, as in an electride, count as an atom's unless the density has a maximum there.", "The values leave out spin–orbit coupling.", "The remaining notes are on the crystal's structure and ground state.", "r²SCAN can give a metal moments that are too large, or that the real one lacks, and can choose the wrong order."], "caution": "The crystal's structure or ground state is in some doubt; see the notes after the results.", "structure": {"cell": {"a": 4.075, "c": 6.388}, "sites": [["Ti", "1a", 0, 0, 0], ["Mn", "1c", 0.5, 0.5, 0.5], ["Ni", "2g", 0, 0.5, 0.2576], ["Ir", "2g", 0, 0.5, 0.7557], ["Al", "1b", 0.5, 0.5, 0], ["Al", "1d", 0, 0, 0.5]], "relaxed_in": "r²SCAN", "starting_structure": "a calculated one from the Open Quantum Materials Database"}, "values": {"mean_charges_e": {"Ti": 1.53, "Mn": 0.77, "Ni": -0.57, "Ir": -2.56, "Al": 1.98}, "charges_of_unlike_sites_e": {"Al1": 2.02, "Al2": 1.95}, "mean_basin_volumes_Å3": {"Ti": 8.7, "Mn": 10.2, "Ni": 13.6, "Ir": 24.4, "Al": 5.5}}, "ground_state": {"method": "r²SCAN", "program": "our DFT code", "energy_above_hull_meV_per_atom": 33, "magnetic_order": "ferromagnetic", "kind_of_order_is_decided_in_this_method": false}, "notes_on_the_results": {"notes": ["The remaining notes are on the crystal's structure and ground state.", "The magnetic order is undecided, since the lowest states are too close to rank with confidence."]}, "run_times": {"this_property": ["Our DFT code, r²SCAN single point with Bader charges (8 atoms, 800 k-points, spin-polarised): 1.7 min on 4 vCPUs (AMD EPYC)."]}}